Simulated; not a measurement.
{"formula": "Zr2AsPS2", "space_group": "Imm2", "property": "orbital make-up of the electronic states", "method": {"name": "r²SCAN, with Löwdin's projections of the states", "program": "our DFT code", "known_error": "In our tests on 61 crystals, our DFT code and VASP agreed within 0.05 eV on a centre and 1 point on a share nine times in ten, but another choice of orbitals often changes a share by 10 to 60% of itself, and typically moves a centre by 0.1 eV, or by 0.3 for an early metal's d and 0.7 for a metal's p."}, "notes": ["Our DFT code projects the states on free atoms' orbitals, made orthogonal by Löwdin's method, and our own script averages over energy, so counts and shares are approximate.", "A shell's centre is the mean energy of the middle 80% of its filled states, over all its element's atoms, and its marks are the means around their 10% and 90% points. Its count includes its share of the bonds, so a formally empty shell has one too.", "Energies are from the Fermi level, and states are counted down to −17 eV. A shell may have gaps between its marks, so its centre is a mean and needn't be a level. Weight in a distant band can pull a mark far out, and the centre too.", "Densities of states are of both spins, and are converged to about 5%, except beside narrow peaks and in dips. Those at the Fermi level are averaged over about 0.1 eV, so beside a steep edge they take in its tail.", "The rest of the states lies in shells that aren't named, such as most elements' outer s, or in no orbital, as between the atoms. Most metals' empty p shells aren't projected on, so their neighbours' counts and shares take in part of that weight."], "structure": {"cell": {"a": 3.608, "b": 12.44, "c": 5.01}, "sites": [["Zr", "4d", 0, 0.3637, 0], ["As", "2a", 0, 0, 0.2185], ["P", "2a", 0, 0, 0.7526], ["S", "4d", 0, 0.2874, 0.5009]], "relaxed_in": "r²SCAN", "starting_structure": "a calculated one from the Open Quantum Materials Database"}, "values": {"filled_shells": {"Zr 4d": {"electrons_per_atom": 2.8, "centre_eV": null, "lower_mark_eV": null, "upper_mark_eV": -0.9}, "As 4s": {"electrons_per_atom": 1.6, "centre_eV": -10.79, "lower_mark_eV": -12.6, "upper_mark_eV": -5.7}, "As 4p": {"electrons_per_atom": 3.5, "centre_eV": -2.92, "lower_mark_eV": null, "upper_mark_eV": -0.8}, "P 3p": {"electrons_per_atom": 3.6, "centre_eV": -2.97, "lower_mark_eV": null, "upper_mark_eV": -1.0}, "S 3p": {"electrons_per_atom": 4.6, "centre_eV": -3.37, "lower_mark_eV": -5.3, "upper_mark_eV": -1.5}}, "states_at_the_fermi_level_per_eV_per_atom": 0.17, "mean_states_per_eV_per_atom_in_ranges_from_the_fermi_level": {"−1.5 to 0 eV": 0.47, "−0.3 to 0 eV": 0.19, "0 to 0.3 eV": 0.13, "0 to 1.5 eV": 0.13}, "shares_at_the_fermi_level_percent": {"Zr 4d": 56, "As 4p": 16, "S 3p": 12, "P 3p": 12, "the rest": 4}, "states_at_the_fermi_level_per_eV_per_atom_of_its_element": {"Zr 4d": 0.29, "As 4s": 0.005, "As 4p": 0.16, "P 3p": 0.12, "S 3p": 0.062}}, "ground_state": {"method": "r²SCAN", "program": "our DFT code", "energy_above_hull_meV_per_atom": 1, "magnetic_order": "none"}, "notes_on_the_results": {"notes": ["Part of Zr 4d lies far down, among the s bands, which pull its lower mark down to −9.3 eV, and can pull its centre too, which comes out at −3.15 eV, so neither is given as a value.", "Part of As 4p lies far down, among the s bands, which pull its lower mark down to −7.4 eV, so that isn't given as a value.", "Part of P 3p lies far down, among the s bands, which pull its lower mark down to −7.0 eV, so that isn't given as a value.", "Within 1.5 eV of the Fermi level the density of states, per eV and atom and averaged over about 0.1 eV, is highest (0.92) at −1.25 eV. Within 1.5 eV of the Fermi level it is lowest (0.099) at +0.75 eV."]}, "run_times": {"this_property": ["Our DFT code, r²SCAN single point with density of states (6 atoms, 10×10×10 k-mesh, 19×19×19 k-mesh for the density of states): 39 s on 16 vCPUs (AMD EPYC)."]}}